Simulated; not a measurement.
{"formula": "C9H10BrNO4S", "space_group": "P-1", "property": "electric field gradients and quadrupole couplings", "method": {"name": "r²SCAN+rVV10", "program": "dft", "known_error": "In our tests on 74 crystals, 83 quadrupole couplings of various elements lay typically 10% from the measured ones, and within 25% four times in five, though small ones can be far off."}, "notes": ["The gradients are for atoms at rest. Vzz is the tensor's principal value of largest size. A coupling is the size of eQVzz/h, for the isotope's tabulated quadrupole moment Q (Stone, IAEA, INDC(NDS)-0833, 2021). A site's number counts its element's sites in the structure's order.", "Our tests had no ²H, and no ¹⁴N in a molecule. Where water or a CH₃, NH₃ or NH₄ group turns, a measured coupling is an average, and can be far smaller.", "The remaining notes are on the crystal's structure and ground state.", "In a crystal of molecules, the gap in r²SCAN+rVV10 was typically 35 to 45% narrower than by G₀W₀ in our tests."], "caution": "Some of these results are doubtful; see the notes after them.", "structure": {"cell": {"a": 5.954, "b": 6.741, "c": 13.806, "alpha": 85.89, "beta": 80.3, "gamma": 84.91}, "sites": [["C", "2i", 0.0281, 0.1711, 0.1416], ["C", "2i", 0.0599, 0.8433, 0.2208], ["C", "2i", 0.137, 0.0336, 0.2014], ["C", "2i", 0.1226, 0.2125, 0.8194], ["C", "2i", 0.158, 0.8848, 0.8957], ["C", "2i", 0.1853, 0.3301, 0.5612], ["C", "2i", 0.2344, 0.0745, 0.8781], ["C", "2i", 0.299, 0.2287, 0.4702], ["C", "2i", 0.3707, 0.7844, 0.6511], ["H", "2i", 0.0846, 0.3201, 0.1268], ["H", "2i", 0.0824, 0.8566, 0.4353], ["H", "2i", 0.1792, 0.3614, 0.8044], ["H", "2i", 0.1927, 0.4905, 0.5462], ["H", "2i", 0.2773, 0.0755, 0.2343], ["H", "2i", 0.1939, 0.7546, 0.6519], ["H", "2i", 0.2885, 0.2862, 0.6192], ["H", "2i", 0.3791, 0.1144, 0.9086], ["H", "2i", 0.3895, 0.9437, 0.6515], ["H", "2i", 0.436, 0.7064, 0.7138], ["O", "2i", 0.1396, 0.4765, 0.2856], ["O", "2i", 0.2173, 0.1013, 0.4324], ["O", "2i", 0.4173, 0.7247, 0.3002], ["O", "2i", 0.5026, 0.2955, 0.438], ["N", "2i", 0.0509, 0.7211, 0.4137], ["S", "2i", 0.1861, 0.6754, 0.3038], ["Br", "2i", 0.3178, 0.6913, 0.9711]], "relaxed_in": "r²SCAN+rVV10", "starting_structure": "a measured one from the Crystallography Open Database"}, "values": {"sites": {"C1": {"Vzz_1e21_V_per_m2": 2.66, "asymmetry": 0.25}, "C2": {"Vzz_1e21_V_per_m2": -2.01, "asymmetry": 0.3}, "C3": {"Vzz_1e21_V_per_m2": 3.2, "asymmetry": 0.2}, "C4": {"Vzz_1e21_V_per_m2": 3.16, "asymmetry": 0.15}, "C5": {"Vzz_1e21_V_per_m2": -3.65, "asymmetry": 0.53}, "C6": {"Vzz_1e21_V_per_m2": 3.02, "asymmetry": 0.42}, "C7": {"Vzz_1e21_V_per_m2": 2.56, "asymmetry": 0.23}, "C8": {"Vzz_1e21_V_per_m2": 3.54, "asymmetry": 0.9}, "C9": {"Vzz_1e21_V_per_m2": 5.2, "asymmetry": 0.07}, "H1": {"Vzz_1e21_V_per_m2": 2.87, "asymmetry": 0.07, "isotope": "2H", "quadrupole_coupling_size_MHz": 0.198, "highest_NQR_line_MHz": 0.152}, "H2": {"Vzz_1e21_V_per_m2": 3.12, "asymmetry": 0.18, "isotope": "2H", "quadrupole_coupling_size_MHz": 0.216, "highest_NQR_line_MHz": 0.171}, "H3": {"Vzz_1e21_V_per_m2": 2.87, "asymmetry": 0.06, "isotope": "2H", "quadrupole_coupling_size_MHz": 0.198, "highest_NQR_line_MHz": 0.151}, "H4": {"Vzz_1e21_V_per_m2": 2.68, "asymmetry": 0.07, "isotope": "2H", "quadrupole_coupling_size_MHz": 0.185, "highest_NQR_line_MHz": 0.142}, "H5": {"Vzz_1e21_V_per_m2": 2.85, "asymmetry": 0.06, "isotope": "2H", "quadrupole_coupling_size_MHz": 0.197, "highest_NQR_line_MHz": 0.151}, "H6": {"Vzz_1e21_V_per_m2": 2.72, "asymmetry": 0.1, "isotope": "2H", "quadrupole_coupling_size_MHz": 0.188, "highest_NQR_line_MHz": 0.146}, "H7": {"Vzz_1e21_V_per_m2": 2.52, "asymmetry": 0.07, "isotope": "2H", "quadrupole_coupling_size_MHz": 0.174, "highest_NQR_line_MHz": 0.134}, "H8": {"Vzz_1e21_V_per_m2": 2.85, "asymmetry": 0.07, "isotope": "2H", "quadrupole_coupling_size_MHz": 0.197, "highest_NQR_line_MHz": 0.151}, "H9": {"Vzz_1e21_V_per_m2": 2.73, "asymmetry": 0.09, "isotope": "2H", "quadrupole_coupling_size_MHz": 0.189, "highest_NQR_line_MHz": 0.146}, "H10": {"Vzz_1e21_V_per_m2": 2.72, "asymmetry": 0.09, "isotope": "2H", "quadrupole_coupling_size_MHz": 0.188, "highest_NQR_line_MHz": 0.145}, "O1": {"Vzz_1e21_V_per_m2": 11.5, "asymmetry": 0.18, "isotope": "17O", "quadrupole_coupling_size_MHz": 7.11, "highest_NQR_line_MHz": 2.12}, "O2": {"Vzz_1e21_V_per_m2": -14.5, "asymmetry": 0.09, "isotope": "17O", "quadrupole_coupling_size_MHz": 8.95, "highest_NQR_line_MHz": 2.68}, "O3": {"Vzz_1e21_V_per_m2": 11.7, "asymmetry": 0.18, "isotope": "17O", "quadrupole_coupling_size_MHz": 7.24, "highest_NQR_line_MHz": 2.16}, "O4": {"Vzz_1e21_V_per_m2": 15.7, "asymmetry": 0.34, "isotope": "17O", "quadrupole_coupling_size_MHz": 9.69, "highest_NQR_line_MHz": 2.84}, "N": {"Vzz_1e21_V_per_m2": -10.0, "asymmetry": 0.35, "isotope": "14N", "quadrupole_coupling_size_MHz": 4.95, "highest_NQR_line_MHz": 4.14}, "S": {"Vzz_1e21_V_per_m2": 3.48, "asymmetry": 0.1, "isotope": "33S", "quadrupole_coupling_size_MHz": 5.85, "highest_NQR_line_MHz": 2.93}, "Br": {"Vzz_1e21_V_per_m2": 73.2, "asymmetry": 0.09, "Vzz_axis": "towards a neighbouring C", "isotope": "79Br", "quadrupole_coupling_size_MHz": 546, "highest_NQR_line_MHz": 274}}}, "ground_state": {"method": "r²SCAN+rVV10", "program": "dft", "energy_above_hull_meV_per_atom": 276, "magnetic_order": "none"}, "notes_on_the_results": {"notes": ["By Löwdin's projections, Br's p orbital along the axis of Vzz holds 1.21 electrons, and the two across it 1.94 each on average. These counts move charge from anions to cations, so they compare only between sites with like neighbours, and to about 0.03 electron. In our tests such counts followed large changes of a gradient, but not always those of about 10%.", "Where the asymmetry is near 1, Vzz's sign and axis say little.", "The remaining notes are on the crystal's structure and ground state.", "Its volume ends 6% smaller than in the measured structure from which it began. The calculation leaves out thermal and zero-point expansion."]}, "run_times": {"this_property": ["r²SCAN+rVV10 single point with electric field gradients (52 atoms, 80 k-points): 24 s on 16 vCPUs (AMD EPYC).", "r²SCAN+rVV10 single point (52 atoms, 80 k-points): 41 s on 16 vCPUs (AMD EPYC).", "Together these used 17 vCPU-minutes."]}}